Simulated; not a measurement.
{"formula": "Ba2FeTaO6", "space_group": "Fm-3m", "property": "surface energy and band edges", "of": {"face": "(1 0 0)", "termination": "half a plane of Ba2O2, with FeTaO4 at 2.01 Å beneath it as cut"}, "method": {"name": "r²SCAN+U (U = 2.5 eV on Fe) on a slab, with HSE06 for the band edges that are marked so", "program": "dft", "known_error": "Magnets with a gap are untested, and on ten faces of other crystals ionisation energies were on average 0.8 eV too low in r²SCAN and 0.4 eV off in HSE06, and up to 1.7 and 1.1 too low. No slab in those tests had a U."}, "notes": ["The slab was started in the crystal's magnetic order, and no other was tried at the face.", "The band edges are the crystal's own, and leave out the face's states in the gap.", "The moments are sizes, for each element's outermost atoms, however deep those lie. Each is within a sphere whose radius is about 0.4 of its atom's shortest bond, so a change in that bond at the face changes the value by that alone.", "The cut leaves half of one plane on each side, and a face that ends in a whole plane can have very different values.", "The cut breaks 36.4 Ba–O (2.87 Å) and 6.1 Fe–O (2.06 Å) bonds per nm², for the two new faces together.", "With a U, the d or f electrons at a face may have several states, and no other was sought.", "The slab is bare and stoichiometric. A learned potential (PET-OMat) chose its cut and starting positions, from which r²SCAN+U relaxed it, with its middle held. A reconstruction may have been missed.", "The values leave out spin–orbit coupling.", "The remaining notes are on the crystal's structure and ground state.", "In our tests on oxides, the gap in r²SCAN with a U missed measured ones by 0.5 eV on average, and was about as often too wide as too narrow.", "r²SCAN+U can choose the wrong magnetic order, or give one to a crystal that really has none."], "structure": {"cell": {"a": 8.119}, "sites": [["Ba", "8c", 0.25, 0.25, 0.25], ["Fe", "4a", 0, 0, 0], ["Ta", "4b", 0.5, 0.5, 0.5], ["O", "24e", 0.2538, 0, 0]], "relaxed_in": "r²SCAN+U (U = 2.5 eV on Fe)", "starting_structure": "a calculated one from the Materials Project", "slab": {"atoms": 100, "thickness_A": 20.3, "surface_cell": {"a": 5.74, "b": 11.48, "gamma": 90.0}}}, "values": {"surface_energy_J_per_m2": 1.28, "ionisation_energy_eV": 4.08, "electron_affinity_eV": 1.56, "ionisation_energy_hse06_eV": 4.75, "electron_affinity_hse06_eV": 1.31, "gap_at_face_eV": 2.32, "filled_surface_states_above_valence_top_eV": 0.19, "tensile_surface_stress_averaged_over_directions_N_per_m": 2.8, "outer_atoms_move_out_from_slab_middle_A": {"O": 0.02, "Ba": -0.16}, "moment_within_spheres_of_topmost_atoms_μB": {"Fe": 3.81}, "their_moment_within_spheres_in_the_crystal_μB": {"Fe": 4.05}}, "ground_state": {"method": "r²SCAN+U", "program": "dft", "energy_above_hull_meV_per_atom": 0, "magnetic_order": "antiferromagnetic"}, "notes_on_the_results": {"notes": ["Another cut of this face gives 1.21 J/m², as the mean of its two sides."]}, "run_times": {"this_property": ["The learned potential PET-OMat, first guess at the structure, which DFT may not use (20 atoms): 10 s on 4 vCPUs (AMD EPYC).", "The learned potential PET-OMat, screening and relaxations of candidate slabs, 4 runs: from 74 s (at most 96 atoms, 1 face) to 5.3 min (at most 200 atoms, 3 faces) on 16 vCPUs, summing to 9.5 min.", "r²SCAN+U single point, 14 runs (spin-polarised): from 25 s (60 atoms, 6 k-points, cell with vacuum) to 3.0 min (120 atoms, 12 k-points, cell with vacuum) on 16 vCPUs (AMD EPYC), summing to 19 min.", "r²SCAN+U single point, 2 runs (20 atoms, spin-polarised): 28 s (81 k-points) and 33 s (48 k-points) on 4 vCPUs (AMD EPYC).", "r²SCAN+U relaxation in a fixed cell, 8 runs (spin-polarised, cell with vacuum): from 50 s (60 atoms, 6 k-points, 7 steps) to 3.0 min (120 atoms, 4 k-points, 7 steps) on 16 vCPUs (AMD EPYC), summing to 14 min.", "r²SCAN+U single point with band energies, 4 runs (spin-polarised, cell with vacuum): from 3.1 min (100 atoms, 8 k-points, bands at 18 k-points) to 5.8 min (120 atoms, 12 k-points, bands at 18 k-points) on 16 vCPUs (AMD EPYC), summing to 18 min.", "r²SCAN+U single point with band energies (20 atoms, 32 k-points, bands at 1 k-point, spin-polarised): 14 s on 4 vCPUs (AMD EPYC).", "HSE06 single point (20 atoms, 32 k-points, spin-polarised): 31 s on 16 vCPUs (AMD EPYC).", "HSE06 single point, 4 runs (spin-polarised, cell with vacuum): from 4.2 min (60 atoms, 6 k-points) to 15 min (80 atoms, 6 k-points) on 16 vCPUs (AMD EPYC), summing to 30 min.", "Together these used 25 vCPU-hours.", "These runs were for 4 cuts of its faces together."]}}